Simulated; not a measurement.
{"formula": "Sr4CdZn", "space_group": "P4/mmm", "property": "optical response and colour of a metal", "method": {"name": "r²SCAN", "program": "dft", "known_error": "In our tests on 21 metals, its reflectance near 633 nm missed the measured one by 4 percentage points in the median, but by 19 to 28 in copper, TiN and AuAl₂, and in an earlier test by 38 in VN."}, "notes": ["The spectrum is that of independent particles, without local fields or spin–orbit coupling. The free electrons' damping isn't calculated, but taken as 0.1 eV. The transitions between bands are smeared by 0.1 eV, and their lifetimes, which would smooth peaks and dips, are left out.", "A reflectance is a flat surface's at normal incidence, and the colour is that of its mirror reflection in daylight. They and ε are means over polarisations. The film is free-standing and has that mean ε, and the sunlight is AM1.5G. The sphere is far smaller than the wavelength, and a value for a range is a mean over photon energy.", "The lowest plasmon is taken as the first energy at which ε₁ rises through zero with an ε₂ under 2, or under 5 if that zero is sharp. The strongest peak of energy loss can lie far higher. Over 8 eV ε₁ often grazes zero, so the plasmon can be many eV wide, and another zero could have counted. Its energy hasn't been tested against measurement."], "structure": {"cell": {"a": 4.016, "c": 14.489}, "sites": [["Sr", "2g", 0, 0, 0.372], ["Sr", "2h", 0.5, 0.5, 0.1371], ["Cd", "1a", 0, 0, 0], ["Zn", "1d", 0.5, 0.5, 0.5]], "relaxed_in": "r²SCAN", "starting_structure": "a calculated one from the Open Quantum Materials Database"}, "values": {"unscreened_plasma_energy_of_free_electrons_eV": 3.73, "least_unscreened_plasma_energy_over_polarisations_eV": 3.62, "polarisation_of_plasmon_and_onset": "none, as they are those of the mean ε", "lowest_plasmon_eV": 8.46, "interband_onset_eV": null, "reflectance_percent": {"450 nm": 42, "550 nm": 73, "633 nm": 73, "650 nm": 73}, "permittivity_at_633_nm": {"ε1": -10, "ε2": 6.8}, "interband_ε2": {"0.5 eV": 48, "0.75 eV": 31, "1 eV": 17, "1.25 eV": 15, "1.5 eV": 15, "2 eV": 6.0, "3 eV": 3.5, "5 eV": 3.2}, "plasmonic_quality_−ε1/ε2_at_633_nm": 1.5, "colour_CIELAB": {"L*": 87, "a*": -5, "b*": 25, "C*": 25}, "sunlight_absorbed_by_an_opaque_piece_percent": 33, "daylight_through_a_10_nm_film_percent": 60, "width_of_hyperbolic_range_eV": 0.0, "absorption_of_a_small_sphere_in_water_um2_per_um3": {"400 to 700 nm": 54, "700 to 1350 nm": 7.2}, "mean_interband_ε2_from_800_to_2500_nm": 23}, "ground_state": {"method": "r²SCAN", "program": "dft", "energy_above_hull_meV_per_atom": 7, "magnetic_order": "none"}, "notes_on_the_results": {"notes": ["The free electrons' plasma energy is 3.73 eV (3.8 across c and 3.6 along c). With the transitions between bands, the lowest plasmon lies at 8.46 eV, where the mean ε₁ rises through zero and ε₂, with the free electrons' part, is 0.51.", "Up to 8 eV, the mean ε₂ of the transitions between bands has a local peak of 3.6 at 3.3 eV. It is already over 1 at 0.3 eV, the lowest energy that is looked at, so no onset is given. A clear window, in which it stays under 1 just above the plasmon, is looked for only where the plasmon lies under 5 eV.", "At 633 nm, depending on the polarisation, it reflects 74% across c and 72% along c, a contrast of 2 points.", "Between 0.5 and 5 eV, a small sphere of it in water absorbs with its most prominent peak at 2.50 eV, where its cross-section for each volume is 85 μm² per μm³ and ε is −4.1 + 2.8i for the polarisation that absorbs most. By 5 eV that cross-section has risen further, to 114. The sphere's plasmon needs ε₁ near −3.5 and a small ε₂.", "From 3.85 eV to 4.45 eV, ε₁ is negative for one polarisation and positive for another. But to count as hyperbolic it has to be larger in size than ε₂ in both, and no such range is 0.05 eV wide. Within that stretch it comes nearest at 4.08 eV, where ε is −1.1 + 3.4i across c and 0.78 + 3.5i along c."]}, "run_times": {"this_property": ["r²SCAN single point with independent-particle optics (6 atoms, 256 k-points, 128-point k-mesh for the optics, 120 bands, k·p interpolation between the k-points): 83 s on 4 vCPUs (Intel Xeon)."]}}